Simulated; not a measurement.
{"formula": "BaIr2Ga3", "space_group": "Cmcm", "property": "orbital make-up of the electronic states", "method": {"name": "r²SCAN, with Löwdin's projections of the states", "program": "our DFT code", "known_error": "In our tests on 61 crystals, our DFT code and VASP agreed within 0.05 eV on a centre and 1 point on a share nine times in ten, but another choice of orbitals often changes a share by 10 to 60% of itself, and typically moves a centre by 0.1 eV, or by 0.3 for an early metal's d and 0.7 for a metal's p."}, "notes": ["Our DFT code projects the states on free atoms' orbitals, made orthogonal by Löwdin's method, and our own script averages over energy, so counts and shares are approximate.", "A shell's centre is the mean energy of the middle 80% of its filled states, over all its element's atoms, and its marks are the means around their 10% and 90% points. Its count includes its share of the bonds, so a formally empty shell has one too.", "Energies are from the Fermi level, and states are counted down to −12 eV, or −17 for Ba 5p, Ga 4s and Ga 4p. A shell may have gaps between its marks, so its centre is a mean and needn't be a level. Weight in a distant band can pull a mark far out, and the centre too.", "Densities of states are of both spins, and are converged to about 5%, except beside narrow peaks and in dips. Those at the Fermi level are averaged over about 0.1 eV, so beside a steep edge they take in its tail.", "The rest of the states lies in shells that aren't named, such as most elements' outer s, or in no orbital, as between the atoms. Most metals' empty p shells aren't projected on, so their neighbours' counts and shares take in part of that weight.", "The empty d shell of Ba is projected on for the shares, and not for the counts.", "The d shell of Ba is wide enough to take in part of the neighbours' states, so its weight at the Fermi level can be too high.", "These states are calculated without spin–orbit coupling, which would split Ba 5p and Ir 5d."], "structure": {"cell": {"a": 10.651, "b": 7.756, "c": 5.681}, "sites": [["Ba", "4c", 0, 0.1518, 0.25], ["Ir", "8e", 0.3081, 0, 0], ["Ga", "4c", 0, 0.5771, 0.25], ["Ga", "8g", 0.1992, 0.7803, 0.25]], "relaxed_in": "r²SCAN", "starting_structure": "a calculated one from the Open Quantum Materials Database"}, "values": {"filled_shells": {"Ba 5p": {"electrons_per_atom": 5.9, "centre_eV": -13.69, "lower_mark_eV": -14.1, "upper_mark_eV": -12.5}, "Ir 5d": {"electrons_per_atom": 8.1, "centre_eV": -2.8, "lower_mark_eV": -5.2, "upper_mark_eV": -1.0}, "Ga 4s": {"electrons_per_atom": 1.2, "centre_eV": -7.09, "lower_mark_eV": -9.5, "upper_mark_eV": -2.9}, "Ga 4p": {"electrons_per_atom": 2.3, "centre_eV": -3.59, "lower_mark_eV": -8.5, "upper_mark_eV": -0.7}}, "states_at_the_fermi_level_per_eV_per_atom": 0.39, "mean_states_per_eV_per_atom_in_ranges_from_the_fermi_level": {"−1.5 to 0 eV": 0.58, "−0.3 to 0 eV": 0.38, "0 to 0.3 eV": 0.38, "0 to 1.5 eV": 0.35}, "shares_at_the_fermi_level_percent": {"Ir 5d": 39, "Ga 4p": 32, "Ba 5d": 18, "Ga 4s": 4, "the rest": 8}, "states_at_the_fermi_level_per_eV_per_atom_of_its_element": {"Ba 5d": 0.42, "Ir 5d": 0.45, "Ga 4s": 0.028, "Ga 4p": 0.25}}, "ground_state": {"method": "r²SCAN", "program": "our DFT code", "energy_above_hull_meV_per_atom": 0, "magnetic_order": "none"}, "notes_on_the_results": {"notes": ["Within 1.5 eV of the Fermi level the density of states, per eV and atom and averaged over about 0.1 eV, is highest (0.90) at −1.30 eV. Within 1.5 eV of the Fermi level it is lowest (0.28) at +1.20 eV."]}, "run_times": {"this_property": ["Our DFT code, r²SCAN single point with density of states, 2 runs (12 atoms, 6×6×6 k-mesh, 1,452-point k-mesh for the density of states): 36 to 41 s each on 16 vCPUs (AMD EPYC).", "Of these, the runs added for the analysis of the shells (methods run: r²SCAN) used 11 vCPU-minutes.", "Of these, the runs added for the analysis of the Fermi level (methods run: r²SCAN) used 9.6 vCPU-minutes.", "A calculation may also rest on runs that weren't added for it."]}}